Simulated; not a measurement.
{"formula": "AgAl2", "space_group": "P3m1", "property": "optical response and colour of a metal", "method": {"name": "r²SCAN", "program": "dft", "known_error": "In our tests on 21 metals, its reflectance near 633 nm missed the measured one by 4 percentage points in the median, but by 19 to 28 in copper, TiN and AuAl₂, and in an earlier test by 38 in VN."}, "notes": ["The spectrum is that of independent particles, without local fields or spin–orbit coupling. The free electrons' damping isn't calculated, but taken as 0.1 eV. The transitions between bands are smeared by 0.1 eV, and their lifetimes, which would smooth peaks and dips, are left out.", "A reflectance is a flat surface's at normal incidence, and the colour is that of its mirror reflection in daylight. They and ε are means over polarisations. The film is free-standing and has that mean ε, and the sunlight is AM1.5G. The sphere is far smaller than the wavelength, and a value for a range is a mean over photon energy.", "r²SCAN puts the filled d bands of Ag too high, so any transitions from them begin too low, in a true metal by some tenths of an eV.", "The lowest plasmon is taken as the first energy at which ε₁ rises through zero with an ε₂ under 2, or under 5 if that zero is sharp. The strongest peak of energy loss can lie far higher. Over 8 eV ε₁ often grazes zero, so the plasmon can be many eV wide, and another zero could have counted. Its energy hasn't been tested against measurement."], "caution": "The crystal's structure or ground state is in some doubt; see the notes after the results.", "structure": {"cell": {"a": 5.753, "c": 6.85}, "sites": [["Ag", "1a", 0, 0, 0], ["Ag", "3d", 0.1671, 0.8329, 0.3512], ["Al", "1b", "1/3", "2/3", 0.6817], ["Al", "1c", "2/3", "1/3", 0.3446], ["Al", "3d", 0.4992, 0.5008, 0.0151], ["Al", "3d", 0.8311, 0.1689, 0.6805]], "relaxed_in": "r²SCAN", "starting_structure": "a calculated one from the Alexandria database"}, "values": {"unscreened_plasma_energy_of_free_electrons_eV": 6.4, "least_unscreened_plasma_energy_over_polarisations_eV": 5.72, "polarisation_of_plasmon_and_onset": "across c", "lowest_plasmon_eV": 14.51, "interband_onset_eV": null, "reflectance_percent": {"450 nm": 77, "550 nm": 78, "633 nm": 80, "650 nm": 80}, "permittivity_at_633_nm": {"ε1": -29, "ε2": 25}, "interband_ε2": {"0.5 eV": 211, "0.75 eV": 119, "1 eV": 80, "1.25 eV": 50, "1.5 eV": 35, "2 eV": 23, "3 eV": 12, "5 eV": 2.8}, "plasmonic_quality_−ε1/ε2_at_633_nm": 1.2, "colour_CIELAB": {"L*": 91, "a*": 1, "b*": 1, "C*": 1}, "sunlight_absorbed_by_an_opaque_piece_percent": 18, "daylight_through_a_10_nm_film_percent": 14, "width_of_hyperbolic_range_eV": 0.0, "absorption_of_a_small_sphere_in_water_um2_per_um3": {"400 to 700 nm": 7.5, "700 to 1350 nm": 1.6}, "mean_interband_ε2_from_800_to_2500_nm": 88}, "ground_state": {"method": "r²SCAN", "program": "dft", "energy_above_hull_meV_per_atom": 35, "magnetic_order": "none"}, "notes_on_the_results": {"notes": ["The free electrons' plasma energy is 6.40 eV (6.7 across c and 5.7 along c). The plasmon is given for light polarised across c, where the crystal conducts best. With the transitions between bands, the lowest plasmon lies at 14.51 eV, where that polarisation's ε₁ rises through zero and ε₂, with the free electrons' part, is 0.67.", "For light polarised across c, the ε₂ of the transitions between bands is already over 1 at 0.3 eV, the lowest energy that is looked at, so no onset is given. A clear window, in which it stays under 1 just above the plasmon, is looked for only where the plasmon lies under 5 eV.", "At 633 nm, depending on the polarisation, it reflects 81% across c and 78% along c, a contrast of 4 points by the unrounded values.", "The absorption of a small sphere of it in water has no strong, clear peak between 0.5 and 5 eV, but rises to 105 μm² per μm³ by 5 eV. The sphere's plasmon needs ε₁ near −3.5 and a small ε₂.", "The remaining notes are on the crystal's structure and ground state.", "Another structure of this formula, one from Alexandria in space group P-3m1, lies 32 meV per atom below the crystal."]}, "run_times": {"this_property": ["r²SCAN single point with independent-particle optics (12 atoms, 448 k-points, 112 bands, k·p interpolation between the k-points): 3.1 min on 4 vCPUs (Intel Xeon)."]}}